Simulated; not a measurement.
{"formula": "InVO4", "space_group": "P2/c", "property": "point defect", "of": {"defect": "V on In's site"}, "method": {"name": "DD-RSH-CAM supercell at one k-point, with the atoms held where r²SCAN left them after a search in PBEsol, and corrected for its size", "program": "Our DFT code for the hybrid's energies, with VASP 6.6.1 for the search and the defect's orbitals, our DFT code for the band gap and the permittivities, and pydefect 0.10.1 for the correction", "known_error": "This sort of defect wasn't checked systematically, but donors' levels deeper than 0.1 eV were 0.4 eV from measured ones on average, and anion vacancies' 0.2 eV. Those checks against measurement, and any on this hybrid's levels in the notes, took its energies from VASP, and weren't repeated with our DFT code's, which are used here."}, "notes": ["Charges from +2 to 0 were calculated, in a supercell of 96 atoms whose images lie 11.0 Å apart. There, at one mean-value k-point, away from Γ, VASP relaxed 14 defect structures with PBEsol, and then, with r²SCAN, the best at each charge that the defect held. A relaxation stops, often at its first step in the second functional, once it is predicted to gain under 4 meV more in the first or 8 meV in the second, and that gain is counted. One that runs out of steps may have up to 50 meV left. The size correction (after Kumagai and Oba) uses a static permittivity of 19 to 47 by axis.", "Only the nearest neighbours are listed, so longer bonds may be left out.", "The remaining notes are on the crystal's structure and ground state.", "A real form can lie above another if it is made at high pressure or temperature. DFT can also misrank two forms, as r²SCAN puts rutile above anatase, and hcp Co above bcc.", "The gap in r²SCAN is typically 20 to 30% too narrow, by our tests."], "caution": "Some of these results are doubtful; see the notes after them.", "values": {"host_band_gap_eV": 3.87, "stable_charges": [2, 1, 0], "further_charges_may_be_stable": true, "transition_levels": [{"charges": "+2/+1", "above_valence_band_eV": 1.75, "below_conduction_band_eV": 2.12}, {"charges": "+1/0", "above_valence_band_eV": 2.44, "below_conduction_band_eV": 1.43}]}, "structure": {"cell": {"a": 4.737, "b": 5.632, "c": 4.942, "beta": 92.15}, "sites": [["In", "2e", 0, 0.2005, 0.25], ["V", "2f", 0.5, 0.6809, 0.25], ["O", "4g", 0.2515, 0.1235, 0.611], ["O", "4g", 0.2897, 0.4032, 0.0441]], "relaxed_in": "r²SCAN", "starting_structure": "a calculated one from the Materials Project"}, "ground_state": {"method": "r²SCAN", "program": "our DFT code", "energy_above_hull_meV_per_atom": 57, "magnetic_order": "none"}, "notes_on_the_results": {"notes": ["VASP then ran DD-RSH-CAM on three of the defect's structures and on the perfect cell, with the atoms held. Those are the states that were stable in r²SCAN or might become so, with any other spin that lay lowest in PBEsol but that neither of the two could hold, and the hybrid hasn't tested any other charge. The valence-band top is the perfect cell's highest level, moved by r²SCAN's step from its k-point to the true top, and the gap of 3.9 eV is DD-RSH-CAM's by our DFT code. DD-RSH-CAM's share of exact exchange falls from 100% at short range to 16% at long range, which is the inverse of the crystal's electronic permittivity, and is half way between at 0.3 Å. Where a band edge is made of d levels whose shell isn't full, DD-RSH-CAM's gap can be far too wide: by 1 to 3 eV in the monoxides from MnO to NiO (Liu et al., 2020, J. Phys.: Condens. Matter 32, 015502). In our tests it is 0.7 eV too wide in TiO₂, whose shell is empty, and in LiCoO₂, whose cobalt has no moment, it is 6.5 eV where HSE06 gives 4.2. Our DFT code then ran each of VASP's DD-RSH-CAM supercells again, with its own PAW files, starting from VASP's spins, and sought no other spin. The hybrid's energies and forces, the potentials for its size corrections and the perfect cell's levels are all our DFT code's. VASP's runs give only the shapes and heights of the defect's orbitals, which decide whether a state counts, and the atoms' shares of the spin.", "As the Fermi level rises through the gap, the defect's charge goes from +2 to +1, then 0. (+2/+1) lies 1.75 eV above the valence-band top and 2.12 eV below the conduction-band bottom. (+1/0) lies 2.44 eV above the valence-band top and 1.43 eV below the conduction-band bottom. No negative state was found to be stable in the gap.", "Counting from the valence-band top, the study from r²SCAN's energies, in HSE06's gap of 3.0 eV, has (+2/+1) at 2.11 eV; (+1/0) at 2.45 eV. That puts (+2/+1) 0.93 eV and (+1/0) 0.58 eV below HSE06's conduction-band bottom. That study's figures are by VASP.", "At a charge of +2, it has 6 O at 1.71 to 2.20 Å, where In had 6 O at 2.08 to 2.30 Å. At a charge of +1, with one unpaired electron and 78% of the atoms' spin on one V, it has 6 O at 1.74 to 2.20 Å, where In had 6 O at 2.08 to 2.30 Å. At a charge of 0, with two unpaired electrons and 86% of the atoms' spin on two V, it has 6 O at 1.79 to 2.18 Å, where In had 6 O at 2.08 to 2.30 Å.", "At a charge of 0, DD-RSH-CAM leaves a force of 2.9 eV/Å, net of any in the perfect cell, on an atom, so that state might gain up to some tenths of an eV by relaxing.", "Where V has a partly filled d or f shell, its levels are less sure, since its structures and spins come from semilocal functionals, and a hybrid too can misplace such a shell. No run was made at a negative charge, since the search stops where PBEsol shows no level of the defect's own for more electrons, so such a state isn't ruled out.", "The remaining notes are on the crystal's structure and ground state.", "The crystal lies 57 meV per atom above another structure of this formula, a measured one (COD 2106117) in space group Cmcm."]}, "run_times": {"this_property": ["Our DFT code, r²SCAN DFPT permittivity and Born charges with their ground state (12 atoms, 108 k-points, further k-points of its own for the field's response): 19 s on 16 vCPUs (AMD EPYC).", "Our DFT code, RPA@r²SCAN dielectric matrix at one q-point with its ground state (12 atoms, 4 k-points, 1,183 empty bands, 150 eV screening cutoff): 30 s on 16 vCPUs (AMD EPYC).", "Our DFT code, DD-RSH-CAM single point (12 atoms, 72 k-points): 40 s on 16 vCPUs (AMD EPYC).", "Our DFT code, DD-RSH-CAM's screened stand-in single point with band energies (12 atoms, 72 k-points, bands at 2 k-points): 63 s on 16 vCPUs (AMD EPYC).", "Our DFT code, r²SCAN single point (12 atoms, 72 k-points): 10 s on 4 vCPUs (AMD EPYC).", "Our DFT code, HSE06 single point with band energies (12 atoms, 72 k-points, bands at 2 k-points): 41 s on 16 vCPUs (AMD EPYC).", "Our DFT code, r²SCAN single point with band energies (12 atoms, 160 k-points, bands at 4 k-points): 9 s on 4 vCPUs (AMD EPYC).", "Our DFT code, r²SCAN DFPT Γ-point phonons, permittivity and Born charges with their ground state (12 atoms, 108 k-points, further k-points of its own for the field's response): 29 s on 16 vCPUs (AMD EPYC).", "pydefect, finite-size charge corrections, 13 runs: 2 to 3 s each on 4 vCPUs, summing to 30 s.", "Our DFT code, DD-RSH-CAM single point of a supercell, 4 runs (96 atoms, 1 k-point): from 4.5 min to 38 min (spin-polarised) on 4 vCPUs (Intel Xeon), summing to 70 min.", "Its runs, timed or not, include those on the perfect crystal, and the semilocal search for the defect's structures."]}}